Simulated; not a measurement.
{"formula": "CoRu5Ga6", "space_group": "Immm", "property": "Mössbauer parameters", "of": {"nucleus": "99Ru"}, "method": {"name": "r²SCAN", "program": "dft", "known_error": "In our tests its isomer shifts missed 11 measured ones by 0.06 mm/s on average, of a range of 1.9."}, "notes": ["The parameters are for atoms at rest. Velocities are for the γ ray of 89.4 keV. The coupling is eQVzz, for the excited level's tabulated quadrupole moment Q of +231 mb (Stone, IAEA, INDC(NDS)-0833, 2021). A site's number counts its element's sites in the structure's order.", "The hyperfine field rests on the calculated magnetic order, leaves out its orbital and dipolar parts, which can be as large, and isn't given as a value. In our tests on two oxides, with parallel spins, it was 0.9 and 2.9 times the measured one.", "The isomer shift is against Ru metal, from the density at the nucleus by a straight line that is fitted to the measured shifts of 11 sites. Four of those are complex ions, which we calculated in salts of our own choice. We haven't compared this nucleus's calculated couplings with measured ones.", "The gradients are those of the magnetic state, whose order, uneven filling of the orbitals or slight distortion can give a site a gradient or an asymmetry that the structure's symmetry forbids.", "Where the asymmetry is near 1, the signs and Vzz's axis say little.", "The remaining notes are on the crystal's structure and ground state.", "r²SCAN puts the magnetic metals Cr, Fe and Co too low in energy beside many of their compounds, so one that has been made can seem unstable, most of all where that element is among its competing phases.", "r²SCAN can give a metal moments that are too large, or that the real one lacks, and can choose the wrong order."], "structure": {"cell": {"a": 4.206, "b": 5.996, "c": 12.635}, "sites": [["Co", "2a", 0, 0, 0], ["Ru", "2d", 0.5, 0, 0.5], ["Ru", "4i", 0, 0, 0.3329], ["Ru", "4j", 0.5, 0, 0.1609], ["Ga", "4h", 0, 0.2492, 0.5], ["Ga", "8l", 0, 0.2498, 0.1666]], "relaxed_in": "r²SCAN", "starting_structure": "a calculated one from the Alexandria database"}, "values": {"sites": {"Ru1": {"isomer_shift_mm_per_s": -0.55, "quadrupole_coupling_mm_per_s": 0.3, "Vzz_1e21_V_per_m2": 3.85, "asymmetry": 0.03, "Vzz_axis": "along b", "contact_hyperfine_field_T": null}, "Ru2": {"isomer_shift_mm_per_s": -0.6, "quadrupole_coupling_mm_per_s": -0.06, "Vzz_1e21_V_per_m2": -0.75, "asymmetry": 0.86, "Vzz_axis": "at 50° to its shortest bond (to Ga)", "contact_hyperfine_field_T": null}, "Ru3": {"isomer_shift_mm_per_s": -0.57, "quadrupole_coupling_mm_per_s": -0.16, "Vzz_1e21_V_per_m2": -2.02, "asymmetry": 0.02, "Vzz_axis": "along b", "contact_hyperfine_field_T": null}}, "mean_isomer_shift_mm_per_s": -0.58}, "ground_state": {"method": "r²SCAN", "program": "dft", "energy_above_hull_meV_per_atom": 25, "magnetic_order": "antiferromagnetic"}, "notes_on_the_results": {"notes": ["At Ru1 the calculation gives a contact hyperfine field of zero.", "At Ru2, a coarser mesh of k-points changes the quadrupole coupling by 0.01 mm/s.", "At Ru2 the calculation gives a contact hyperfine field of size 0.1 T.", "At Ru3 the calculation gives a contact hyperfine field of size 8.8 T.", "By Löwdin's projections, Ru1's d orbitals hold 7.57 electrons, and dxy + dx²−y² − (dxz + dyz)/2 − dz² is −0.07, with z along the axis of Vzz; Ru2's d orbitals hold 7.55 electrons, and dxy + dx²−y² − (dxz + dyz)/2 − dz² is −0.01, with z along the axis of Vzz; Ru3's d orbitals hold 7.57 electrons, and dxy + dx²−y² − (dxz + dyz)/2 − dz² is 0.00, with z along the axis of Vzz. These counts move charge from anions to cations, so they compare only between sites with like neighbours, and to about 0.03 electron. A positive imbalance makes Vzz more positive, but uneven p orbitals, which aren't counted, often outweigh it."]}, "run_times": {"this_property": ["r²SCAN single point with electric field gradients, 2 runs (24 atoms, spin-polarised): 76 s (288 k-points) and 3.4 min (600 k-points) on 16 vCPUs (AMD EPYC).", "r²SCAN single point (24 atoms, 288 k-points, spin-polarised): 2.1 min on 16 vCPUs (AMD EPYC).", "Together these used 1.8 vCPU-hours."]}}